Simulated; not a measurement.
{"formula": "Sc3Ru2PtGa3", "space_group": "P-62m", "property": "Bader charges", "method": {"name": "r²SCAN, with Bader's analysis of the density", "program": "our DFT code", "known_error": "In our tests on over 100 crystals, our DFT code's and VASP's mean charges of an element differed by 0.01 e in the median, and by about 0.3 e at most, in perchlorates, where our DFT code's match a calculation with all the electrons."}, "notes": ["A Bader charge is not an oxidation state: in a salt it's usually smaller, and in an alloy it also counts how the atoms share the space.", "Our own script averages the atoms' charges, and gives any maximum of the density on a bond between two like atoms of a non-metal or metalloid to those atoms.", "Electrons between the atoms, as in an electride, count as an atom's unless the density has a maximum there.", "The values leave out spin–orbit coupling."], "values": {"mean_charges_e": {"Sc": 1.56, "Ru": -1.58, "Pt": -1.58, "Ga": 0.02}, "mean_basin_volumes_Å3": {"Sc": 10.7, "Ru": 24.1, "Pt": 23.4, "Ga": 16.1}}, "structure": {"cell": {"a": 7.093, "c": 3.486}, "sites": [["Sc", "3f", 0.3981, 0, 0], ["Ru", "2d", "1/3", "2/3", 0.5], ["Pt", "1a", 0, 0, 0], ["Ga", "3g", 0.727, 0, 0.5]], "relaxed_in": "r²SCAN", "starting_structure": "a calculated one from the Open Quantum Materials Database"}, "ground_state": {"method": "r²SCAN", "program": "our DFT code", "energy_above_hull_meV_per_atom": 76, "magnetic_order": "none"}, "run_times": {"this_property": ["Our DFT code, r²SCAN single point with Bader charges (9 atoms, 686 k-points): 35 s on 4 vCPUs (AMD EPYC)."]}}